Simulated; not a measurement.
{"formula": "AgCuZrS3", "space_group": "Cmcm", "property": "infrared spectrum", "method": {"name": "r²SCAN, from the harmonic vibrations at Γ and the Born charges", "program": "dft", "known_error": "In our tests of r²SCAN on 200 measured infrared and Raman lines of 41 crystals, half of the frequencies were within 1.6% and nine in ten within 7%, soft ones worst, but no intensity was compared with a measurement."}, "notes": ["By symmetry, the optical modes are 5Ag + 4B1g + B2g + 5B3g, seen in Raman spectra alone; 6B1u + 6B2u + 4B3u, seen in infrared spectra alone; and 2Au, seen in neither.", "Only a few kinds of bond are examined in naming a mode's motion, so it may also stretch others.", "The lines are at their harmonic, transverse frequencies. Stability away from Γ wasn't calculated. Intensities are areas, averaged over directions and for a mole of the formula as it's written. A relative one has the largest as 100, and is null where symmetry forbids the line. Brackets give the direction of the field that is absorbed. Only the main shares of the kinetic energy are given.", "The remaining notes are on the crystal's structure and ground state.", "r²SCAN puts Cu's and Ag's filled d levels too high, so such a compound's gap is typically 0.6 to 1.1 eV too narrow, and can close."], "values": {"infrared_active_lines": 16, "strongest_line_cm-1": 135, "its_intensity_km_per_mol": 1670, "total_intensity_km_per_mol": 3734, "highest_polar_longitudinal_frequency_cm-1": 334, "lines": [{"frequency_cm-1": 22, "symmetry": "B1g", "relative_intensity": null, "raman_active": true, "kinetic_energy": "Ag 98%"}, {"frequency_cm-1": 28, "symmetry": "B3u (∥ a)", "relative_intensity": 3, "raman_active": false, "kinetic_energy": "Ag 69%"}, {"frequency_cm-1": 36, "symmetry": "B1u (∥ c)", "relative_intensity": 2, "raman_active": false, "kinetic_energy": "Ag 69%"}, {"frequency_cm-1": 43, "symmetry": "B3g", "relative_intensity": null, "raman_active": true, "kinetic_energy": "Ag 99%"}, {"frequency_cm-1": 46, "symmetry": "B1u (∥ c)", "relative_intensity": 48, "raman_active": false, "kinetic_energy": "Zr 67%, S 21%"}, {"frequency_cm-1": 50, "symmetry": "Ag", "relative_intensity": null, "raman_active": true, "kinetic_energy": "Ag 97%"}, {"frequency_cm-1": 58, "symmetry": "B2u (∥ b)", "relative_intensity": 4, "raman_active": false, "kinetic_energy": "Ag 68%"}, {"frequency_cm-1": 59, "symmetry": "Au", "relative_intensity": null, "raman_active": false, "kinetic_energy": "Zr 57%, S 43%"}, {"frequency_cm-1": 75, "symmetry": "Ag", "relative_intensity": null, "raman_active": true, "kinetic_energy": "Cu 70%, S 27%"}, {"frequency_cm-1": 75, "symmetry": "B3u (∥ a)", "relative_intensity": 1, "raman_active": false, "kinetic_energy": "Cu 68%, Zr 19%"}, {"frequency_cm-1": 79, "symmetry": "B1g", "relative_intensity": null, "raman_active": true, "kinetic_energy": "Cu 87%"}, {"frequency_cm-1": 94, "symmetry": "B1u (∥ c)", "relative_intensity": 5, "raman_active": false, "kinetic_energy": "Zr 50%, S 40%"}, {"frequency_cm-1": 101, "symmetry": "B2u (∥ b)", "relative_intensity": 0, "raman_active": false, "kinetic_energy": "Cu 48%, Zr 29%, S 22%"}, {"frequency_cm-1": 120, "symmetry": "Au", "relative_intensity": null, "raman_active": false, "kinetic_energy": "S 57%, Zr 43%"}, {"frequency_cm-1": 125, "symmetry": "B3g", "relative_intensity": null, "raman_active": true, "kinetic_energy": "Cu 76%, S 24%"}, {"frequency_cm-1": 135, "symmetry": "B3u (∥ a)", "relative_intensity": 100, "raman_active": false, "kinetic_energy": "S 60%, Zr 40%"}, {"frequency_cm-1": 165, "symmetry": "B2u (∥ b)", "relative_intensity": 1, "raman_active": false, "kinetic_energy": "Zr 89%"}, {"frequency_cm-1": 184, "symmetry": "B1u (∥ c)", "relative_intensity": 31, "raman_active": false, "kinetic_energy": "S 64%, Cu 34%"}, {"frequency_cm-1": 213, "symmetry": "B1g", "relative_intensity": null, "raman_active": true, "kinetic_energy": "S 91%", "motion": "stretches Cu–S"}, {"frequency_cm-1": 221, "symmetry": "B3u (∥ a)", "relative_intensity": 2, "raman_active": false, "kinetic_energy": "S 87%", "motion": "stretches Cu–S"}, {"frequency_cm-1": 224, "symmetry": "B2g", "relative_intensity": null, "raman_active": true, "kinetic_energy": "S 100%"}, {"frequency_cm-1": 238, "symmetry": "B1g", "relative_intensity": null, "raman_active": true, "kinetic_energy": "S 97%"}, {"frequency_cm-1": 241, "symmetry": "Ag", "relative_intensity": null, "raman_active": true, "kinetic_energy": "S 80%, Cu 20%", "motion": "stretches Cu–S"}, {"frequency_cm-1": 244, "symmetry": "B3g", "relative_intensity": null, "raman_active": true, "kinetic_energy": "S 89%"}, {"frequency_cm-1": 257, "symmetry": "B1u (∥ c)", "relative_intensity": 1, "raman_active": false, "kinetic_energy": "S 64%, Zr 32%"}, {"frequency_cm-1": 261, "symmetry": "B2u (∥ b)", "relative_intensity": 5, "raman_active": false, "kinetic_energy": "S 84%", "motion": "stretches Cu–S"}, {"frequency_cm-1": 279, "symmetry": "Ag", "relative_intensity": null, "raman_active": true, "kinetic_energy": "S 95%"}, {"frequency_cm-1": 285, "symmetry": "B2u (∥ b)", "relative_intensity": 1, "raman_active": false, "kinetic_energy": "S 75%, Zr 16%"}, {"frequency_cm-1": 288, "symmetry": "B3g", "relative_intensity": null, "raman_active": true, "kinetic_energy": "S 95%"}, {"frequency_cm-1": 306, "symmetry": "B2u (∥ b)", "relative_intensity": 16, "raman_active": false, "kinetic_energy": "S 68%, Zr 27%"}, {"frequency_cm-1": 306, "symmetry": "B1u (∥ c)", "relative_intensity": 3, "raman_active": false, "kinetic_energy": "S 73%, Cu 16%", "motion": "stretches Cu–S"}, {"frequency_cm-1": 332, "symmetry": "Ag", "relative_intensity": null, "raman_active": true, "kinetic_energy": "S 98%"}, {"frequency_cm-1": 332, "symmetry": "B3g", "relative_intensity": null, "raman_active": true, "kinetic_energy": "S 92%", "motion": "stretches Cu–S"}]}, "structure": {"cell": {"a": 3.667, "b": 12.4, "c": 9.84}, "sites": [["Ag", "4c", 0, 0.2382, 0.25], ["Cu", "4c", 0, 0.5346, 0.25], ["Zr", "4a", 0, 0, 0], ["S", "4c", 0, 0.9161, 0.25], ["S", "8f", 0, 0.3631, 0.5591]], "relaxed_in": "r²SCAN", "starting_structure": "a calculated one from the Open Quantum Materials Database"}, "ground_state": {"method": "r²SCAN", "program": "dft", "energy_above_hull_meV_per_atom": 31, "magnetic_order": "none"}, "notes_on_the_results": {"notes": ["The Born charges, as means over directions and each element's atoms, are 1.70 for Ag, 0.01 for Cu, 6.19 for Zr and −2.63 for S. A line's dipole needn't follow from the mean Born charges, since their principal values run from −0.65 to 0.52 for Cu, from 3.18 to 7.89 for Zr and from −4.47 to −1.45 for S."]}, "run_times": {"this_property": ["r²SCAN DFPT Γ-point phonons, permittivity and Born charges with their ground state (12 atoms, 160 k-points, further k-points of its own for the field's response): 3.7 min on 16 vCPUs (Intel Xeon).", "r²SCAN DFPT Γ-point phonons with their ground state (12 atoms, 648 k-points): 4.0 min on 16 vCPUs (Intel Xeon).", "Together these used 2.1 vCPU-hours."]}}